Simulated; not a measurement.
{"reaction": "Se(tBu)2 → Se(tBu) + tBu", "what": "Loss of tBu from bis(tert-butyl)selenium as a radical, in the gas", "ligands": {"tBu": "tert-butyl"}, "about": "Each species is calculated as one uncharged molecule in vacuum, in its lowest form found, whatever its form in a real solid, liquid or vapour. Molecules are chosen to fill series, and some have never been made.", "series": ["Loss of tBu from M(tBu)2 as a radical, in the gas", "Loss of X from SeX2 as a radical, in the gas", "Loss of tBu from Se(tBu)Z as a radical, in the gas"], "method": {"program": "The DFT code, in Gaussian basis sets, with all electrons and scalar relativity (X2C).", "structures": "Shapes, conformers and spins were searched with the learned potential OrbMol-v2. The lowest few of each spin were then relaxed in PBE0-D3(BJ), which also gave the harmonic vibrations. That used x2c-TZVPPall on C and H, and the energies' basis on other atoms.", "energies": "Single points on those structures, each with a search for lower electronic states, in x2c-TZVPPall (quadruple zeta from K on) with added diffuse functions, and with no counterpoise correction. Open shells are unrestricted, and so is a singlet where that lowers it. Each species has the spin that is lowest in ωB97M-V, which is the main method. ωB97M(2) is a double hybrid.", "CCSD(T)": "On restricted Hartree–Fock orbitals, in x2c-TZVPPall, plus MP2's change on going to x2c-QZVPPall with added diffuse functions. Hf to Hg instead have cc-pwCVTZ-PP and cc-pwCVQZ-PP, with core potentials. The valence is correlated, with any shells just under it, and the rest is frozen. It isn't extrapolated to a complete basis.", "thermal_terms": "An ideal gas at 1 bar, of rigid rotors with PBE0-D3(BJ)'s unscaled harmonic vibrations. The entropy of modes under about 100 cm⁻¹ is damped by Grimme's formula. Only one conformer counts, so entropies and free energies of floppy molecules are rough. All the methods share these terms, and the spin–orbit shift.", "charges_and_bond_orders": "Intrinsic charges and spin populations come from the DFT code's own form of intrinsic atomic orbitals, and bond orders are Wiberg–Mayer indices in similar orbitals.", "spin_orbit_coupling": "Only degenerate radicals' first-order lowering is counted, from their PBE0 orbitals, or for a free atom from the DFT code's built-in PBE atom."}, "check_against_measurements": "On 36 measured main-group bond enthalpies (nearly all to H, halogens or alkyls, and none of them to Ga or In), ωB97M-V is off by a mean of 10 kJ/mol (3.1%), and passes the marks that were set beforehand. Its changes between like molecules are 18% off, and 40 of the 40 clear ones have the right sign. The other methods' mean errors are PBE0-D3(BJ) 4.7% on 39, r²SCAN-D4 5.4% on 39, ωB97M(2) 3.3%, CCSD(T) 3.3% on 38. Cases that the two ωB97M functionals were probably fitted to don't count for those.", "check_of_the_search": "Of 139 random reactions that were searched again, with 2.5 times the effort and other random starts, 0 of 263 species and 2 of 32 saddles came out over 4 kJ/mol lower. The largest fall in a barrier was 41 kJ/mol (13%). The reaction enthalpies moved by a mean of 0.1 kJ/mol (0.04%). That leaves out 1 whose repeat hadn't ended.", "products_less_reactants": {"enthalpy_at_298_K_kJ_per_mol": {"ωB97M-V": 230.1, "PBE0-D3(BJ)": 221.1, "r²SCAN-D4": 207.8, "ωB97M(2)": 244.7, "CCSD(T)": 242.9}, "agreement": "The 5 values agree on its sign. They span 37 kJ/mol, or 16% of ωB97M-V's.", "its_parts_kJ_per_mol": {"ωB97M-V electronic energy": 253.8, "spin–orbit shift": -10.3, "PBE0-D3(BJ) zero-point energy": -17.0, "heating to 298 K": 3.6}, "PBE0-D3(BJ)_entropy_at_298_K_J_per_mol_K": 204, "ωB97M-V_Gibbs_energy_at_1_bar_kJ_per_mol": {"298 K": 169, "500 K": 127, "700 K": 86}, "D3(BJ)_dispersion's_part_of_PBE0's_value_kJ_per_mol": 21.9}, "the_broken_bond_in_PBE0-D3(BJ)": {"ligand": "tBu", "distances_Å": {"Se–C": 1.99}, "bond_order": 0.92, "relaxed_force_constant_N_per_m": 206, "ligand's_intrinsic_charge_e": -0.02, "ligand's_Bader_charge_e": -0.03, "electronic_energy_to_part_the_unrelaxed_fragments_kJ_per_mol": 279, "their_relaxation_afterwards_kJ_per_mol": {"the rest": -2, "the ligand": -33}}, "ceilings_on_the_rate": {"method": "A rough ceiling, as no path was searched: the equilibrium constant, times the rate at which the two products would rejoin if every collision of hard spheres 5 Å across did so, and at most kT/h. A barrier to rejoining, a change of spin or the need to line up makes the real rate lower, perhaps by powers of ten. It's the forward rate alone, in the high-pressure limit, so a small molecule at a reactor's pressure can be far slower, and a surface far faster. The rates aren't checked against measurements, and an error of 10 kJ/mol changes one 8-fold at 300 °C. The methods share their entropies, whose error can be tenfold too, and isn't in the spread.", "200 °C": {"log10_of_the_rate_per_s": {"ωB97M-V": -4.9, "PBE0-D3(BJ)": -3.9, "r²SCAN-D4": -2.4, "ωB97M(2)": -6.5, "CCSD(T)": -6.3}, "spread_across_methods_in_powers_of_ten": 4.1, "in_ωB97M-V": {"set_by": "the products' parting", "ΔH_kJ_per_mol": 229, "log10_of_the_prefactor_of_exp(−ΔH/RT)_per_s": 20.4}}, "300 °C": {"log10_of_the_rate_per_s": {"ωB97M-V": -0.5, "PBE0-D3(BJ)": 0.4, "r²SCAN-D4": 1.6, "ωB97M(2)": -1.8, "CCSD(T)": -1.6}, "spread_across_methods_in_powers_of_ten": 3.4, "in_ωB97M-V": {"set_by": "the products' parting", "ΔH_kJ_per_mol": 228, "log10_of_the_prefactor_of_exp(−ΔH/RT)_per_s": 20.3}}, "400 °C": {"log10_of_the_rate_per_s": {"ωB97M-V": 2.6, "PBE0-D3(BJ)": 3.3, "r²SCAN-D4": 4.3, "ωB97M(2)": 1.5, "CCSD(T)": 1.6}, "spread_across_methods_in_powers_of_ten": 2.9, "in_ωB97M-V": {"set_by": "the products' parting", "ΔH_kJ_per_mol": 227, "log10_of_the_prefactor_of_exp(−ΔH/RT)_per_s": 20.2}}}, "species": [{"species": "Se(tBu)2", "name": "bis(tert-butyl)selenium", "formula": "C8H18Se", "spin": "singlet", "starts_relaxed": {"by the learned potential": 32, "by DFT, until clearly higher": 1}, "in_PBE0-D3(BJ)": {"bonds_to_the_centre": [{"ligand": "tBu", "count": 2, "distances_Å": {"Se–C": 1.99}, "bond_order": 0.92, "relaxed_force_constant_N_per_m": 206, "ligand's_intrinsic_charge_e": -0.02}], "angles_degrees": {"C–Se–C": [109]}, "centre's_charge_e": {"intrinsic": 0.04, "Bader": 0.06}, "dipole_moment_D": 1.49, "highest_filled_level_eV": -5.87, "orbital_gap_eV": 5.63, "zero_point_energy_kJ_per_mol": 640.4, "entropy_at_298_K_J_per_mol_K": 448, "strongest_harmonic_infrared_bands_[cm⁻¹,km/mol]": [[1178, 109], [1392, 54], [3034, 200], [3107, 71], [3115, 50]], "atoms_Å": "Se 0.000 0.000 0.000; C -2.479 -0.080 1.514; C -1.424 0.911 1.050; C -2.029 1.857 0.021; C -0.871 1.706 2.218; H -2.083 -0.792 2.237; H -2.884 -0.642 0.672; H -3.303 0.460 1.994; H -2.387 1.316 -0.857; H -1.306 2.604 -0.307; H -2.884 2.376 0.465; H -0.091 2.397 1.896; H -0.463 1.061 2.996; H -1.679 2.291 2.671; C 2.001 -1.862 0.313; C 1.232 -0.940 1.249; C 0.493 -1.761 2.289; C 2.192 0.039 1.905; H 2.499 -1.301 -0.481; H 2.772 -2.393 0.880; H 1.344 -2.600 -0.149; H 1.216 -2.358 2.856; H -0.040 -1.134 3.004; H -0.222 -2.442 1.825; H 2.730 0.620 1.155; H 1.680 0.734 2.568; H 2.927 -0.514 2.502"}}, {"species": "Se(tBu)", "name": "(tert-butyl)selenium", "formula": "C4H9Se", "spin": "doublet", "⟨S²⟩_in_ωB97M-V": 0.753, "starts_relaxed": {"by the learned potential": 16, "by DFT, until clearly higher": 1}, "in_PBE0-D3(BJ)": {"bonds_to_the_centre": [{"ligand": "tBu", "count": 1, "distances_Å": {"Se–C": 1.972}, "bond_order": 0.95, "relaxed_force_constant_N_per_m": 211, "ligand's_intrinsic_charge_e": 0.01}], "centre's_charge_e": {"intrinsic": -0.01, "Bader": 0.0}, "centre's_intrinsic_spin_population": 1.0, "dipole_moment_D": 1.81, "highest_filled_level_eV": -6.18, "orbital_gap_eV": 2.53, "zero_point_energy_kJ_per_mol": 317.4, "entropy_at_298_K_J_per_mol_K": 340, "strongest_harmonic_infrared_bands_[cm⁻¹,km/mol]": [[1186, 49], [1390, 25], [3033, 84], [3109, 45], [3139, 33]], "atoms_Å": "Se 0.000 0.000 0.000; C -1.630 1.821 -1.492; C -1.768 0.782 -0.391; C -2.214 1.434 0.911; C -2.732 -0.320 -0.798; H -1.269 1.373 -2.419; H -2.608 2.271 -1.697; H -0.938 2.612 -1.205; H -2.304 0.704 1.717; H -3.198 1.891 0.759; H -1.525 2.220 1.226; H -2.832 -1.068 -0.011; H -2.400 -0.825 -1.707; H -3.719 0.111 -0.996"}}, {"species": "tBu", "name": "tert-butyl radical", "formula": "C4H9", "smiles": "C[C](C)C", "spin": "doublet", "⟨S²⟩_in_ωB97M-V": 0.754}], "run_times": ["search over shapes, conformers and spins, with the learned potential OrbMol-v2, 3 runs (13 to 27 atoms): 9 to 158 s each on 4 vCPUs (AMD EPYC).", "PBE0-D3(BJ) relaxations and vibrations, in the DFT code (27 atoms): 133 s on 16 vCPUs (AMD EPYC).", "single points in four functionals, with PBE0's charges and bond orders, in the DFT code (27 atoms): 191 s on 16 vCPUs (Intel Xeon).", "PBE0-D3(BJ) relaxations and vibrations, in the DFT code, 2 runs (13 to 14 atoms): 42 to 230 s each on 4 vCPUs (AMD EPYC).", "single points in four functionals, with PBE0's charges and bond orders, in the DFT code, 2 runs (13 to 14 atoms): 39 to 237 s each on 4 vCPUs (AMD EPYC).", "CCSD(T) in a triple-zeta basis, and MP2 in a quadruple-zeta one, in the DFT code (27 atoms): 34 s on one H200.", "CCSD(T) in a triple-zeta basis, and MP2 in a quadruple-zeta one, in the DFT code (14 atoms): 578 s on 16 vCPUs (AMD EPYC).", "CCSD(T) in a triple-zeta basis, and MP2 in a quadruple-zeta one, in the DFT code (13 atoms): 83 s on 8 vCPUs (AMD EPYC).", "PBE0-D3(BJ) single points of the two unrelaxed fragments, in the DFT code (14 atoms): 20 s on 8 vCPUs (AMD EPYC)."]}